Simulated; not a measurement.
{"formula": "Y3Ir2PdIn2Sn", "space_group": "Amm2", "property": "orbital make-up of the electronic states", "method": {"name": "r²SCAN, with Löwdin's projections of the states", "program": "our DFT code", "known_error": "In our tests on 61 crystals, our DFT code and VASP agreed within 0.05 eV on a centre and 1 point on a share nine times in ten, but another choice of orbitals often changes a share by 10 to 60% of itself, and typically moves a centre by 0.1 eV, or by 0.3 for an early metal's d and 0.7 for a metal's p."}, "notes": ["Our DFT code projects the states on free atoms' orbitals, made orthogonal by Löwdin's method, and our own script averages over energy, so counts and shares are approximate.", "A shell's centre is the mean energy of the middle 80% of its filled states, over all its element's atoms, and its marks are the means around their 10% and 90% points. Its count includes its share of the bonds, so a formally empty shell has one too.", "Energies are from the Fermi level, and states are counted down to −12 eV, or −17 for Y 4d, In 5s, In 5p, Sn 5s and Sn 5p. A shell may have gaps between its marks, so its centre is a mean and needn't be a level. Weight in a distant band can pull a mark far out, and the centre too.", "Densities of states are of both spins, and are converged to about 5%, except beside narrow peaks and in dips. Those at the Fermi level are averaged over about 0.1 eV, so beside a steep edge they take in its tail.", "The rest of the states lies in shells that aren't named, such as most elements' outer s, or in no orbital, as between the atoms. Most metals' empty p shells aren't projected on, so their neighbours' counts and shares take in part of that weight.", "The d shell of Y is wide enough to take in part of the neighbours' states, so its weight in the filled states and at the Fermi level can be too high.", "These states are calculated without spin–orbit coupling, which would split In 5p, Ir 5d and Sn 5p."], "structure": {"cell": {"a": 3.872, "b": 13.085, "c": 7.558}, "sites": [["Y", "2a", 0, 0, 0], ["Y", "4d", 0, 0.206, 0.3831], ["Ir", "4e", 0.5, 0.1646, 0.0916], ["Pd", "2a", 0, 0, 0.585], ["In", "4e", 0.5, 0.1303, 0.719], ["Sn", "2b", 0.5, 0, 0.3298]], "relaxed_in": "r²SCAN", "starting_structure": "a calculated one from the Open Quantum Materials Database"}, "values": {"filled_shells": {"Y 4d": {"electrons_per_atom": 2.0, "centre_eV": -2.51, "lower_mark_eV": -5.7, "upper_mark_eV": -0.4}, "Ir 5d": {"electrons_per_atom": 8.2, "centre_eV": -2.32, "lower_mark_eV": -3.5, "upper_mark_eV": -1.1}, "Pd 4d": {"electrons_per_atom": 9.3, "centre_eV": -3.54, "lower_mark_eV": -4.7, "upper_mark_eV": -2.4}, "In 5s": {"electrons_per_atom": 1.1, "centre_eV": -6.01, "lower_mark_eV": -7.6, "upper_mark_eV": -1.9}, "In 5p": {"electrons_per_atom": 2.2, "centre_eV": -2.66, "lower_mark_eV": -5.6, "upper_mark_eV": -0.4}, "Sn 5s": {"electrons_per_atom": 1.3, "centre_eV": -7.99, "lower_mark_eV": -9.2, "upper_mark_eV": -3.1}, "Sn 5p": {"electrons_per_atom": 2.8, "centre_eV": -3.1, "lower_mark_eV": -5.4, "upper_mark_eV": -0.5}}, "states_at_the_fermi_level_per_eV_per_atom": 0.7, "mean_states_per_eV_per_atom_in_ranges_from_the_fermi_level": {"−1.5 to 0 eV": 0.55, "−0.3 to 0 eV": 0.58, "0 to 0.3 eV": 0.62, "0 to 1.5 eV": 0.4}, "shares_at_the_fermi_level_percent": {"Y 4d": 37, "In 5p": 23, "Ir 5d": 16, "Sn 5p": 10, "Pd 4d": 3, "In 5s": 1, "Sn 5s": 1, "the rest": 9}, "states_at_the_fermi_level_per_eV_per_atom_of_its_element": {"Y 4d": 0.78, "Ir 5d": 0.51, "Pd 4d": 0.21, "In 5s": 0.033, "In 5p": 0.71, "Sn 5s": 0.034, "Sn 5p": 0.61}}, "ground_state": {"method": "r²SCAN", "program": "our DFT code", "energy_above_hull_meV_per_atom": 8, "magnetic_order": "none"}, "notes_on_the_results": {"notes": ["Within 1.5 eV of the Fermi level the density of states, per eV and atom and averaged over about 0.1 eV, is highest (0.77) at −0.90 eV. Within 1.5 eV of the Fermi level it is lowest (0.25) at +1.25 eV."]}, "run_times": {"this_property": ["Our DFT code, r²SCAN single point with density of states (9 atoms, 324 k-points, 1,700-point k-mesh for the density of states): 49 s on 16 vCPUs (AMD EPYC)."]}}